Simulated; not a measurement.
{"formula": "Sn4(C2O4)(PO4)2", "space_group": "P2_1/c", "property": "refractive index and optical absorption", "method": {"name": "r²SCAN by independent particles, moved to HSE06's gap, without excitons, local fields, phonons or spin–orbit coupling", "program": "dft", "known_error": "In our tests on 54 crystals with direct gaps over 1.2 eV, it missed the refractive index measured below the gap by 3% on average, while Abbe numbers were about a quarter too high, and absorption near the edge was often only half the measured."}, "notes": ["Local fields, which are strong in a molecule or a molecular ion, would lower the index most along its bonds, and can halve the birefringence, though they hardly changed a carbonate's.", "The onsets share the error of HSE06's gap. In our tests on 31 oxides and halides of Zn, Cd, Ga, In, Ge, Sn or Sb, HSE06's gap was nearly always narrower than the measured one, by 0.55 eV on average.", "The remaining notes are on the crystal's structure and ground state.", "The gap in r²SCAN is typically 20 to 30% too narrow, by our tests."], "structure": {"cell": {"a": 4.753, "b": 5.899, "c": 22.227, "beta": 96.16}, "sites": [["Sn", "4e", 0.2309, 0.128, 0.0682], ["Sn", "4e", 0.2512, 0.6589, 0.183], ["C", "4e", 0.4382, 0.5858, 0.0213], ["P", "4e", 0.2242, 0.7322, 0.8268], ["O", "4e", 0.0904, 0.1841, 0.6627], ["O", "4e", 0.2415, 0.5928, 0.2764], ["O", "4e", 0.2663, 0.5121, 0.0558], ["O", "4e", 0.348, 0.5018, 0.8109], ["O", "4e", 0.3648, 0.6692, 0.3867], ["O", "4e", 0.4828, 0.2132, 0.982]], "relaxed_in": "r²SCAN", "starting_structure": "a calculated one from the Materials Project"}, "values": {"refractive_index_at_long_wavelengths": 1.87, "electronic_permittivity": 3.48, "refractive_index_at_589_nm": 1.92, "refractive_index_at_589_nm_by_polarisation": {"at 22° from a": 1.84, "along b": 1.94, "at 16° from c": 1.97}, "birefringence_at_long_wavelengths": 0.108, "birefringence_at_589_nm": 0.126, "abbe_number": 23, "onset_of_direct_absorption_at_1_per_μm_eV": 3.6, "onset_above_band_gap_eV": 0.31, "onset_of_direct_absorption_at_10_per_μm_eV": 4.9, "direct_absorption_at_589_nm_per_μm": 0, "efficiency_of_an_ideal_solar_cell_0.5_μm_thick_by_direct_absorption_percent": 1.1}, "ground_state": {"method": "r²SCAN", "program": "dft", "energy_above_hull_meV_per_atom": 112, "magnetic_order": "none"}, "notes_on_the_results": {"notes": ["Every transition is moved up by 0.86 eV, which makes the least direct gap 3.29 eV, as in HSE06. That is also its band gap.", "The transition across r²SCAN's least direct gap, at Γ, is forbidden or nearly so: its Kane energy 2|p|²/m is under 0.01 eV. The first transition at that point whose mean Kane energy is 1 eV or more lies 1.96 eV higher.", "Direct absorption that is under 1 per μm, but can still matter in a thick piece, begins at the least direct gap of 3.29 eV.", "Some polarisation reaches 1 per μm at 3.53 eV, and at 3.79 eV all of them do, a spread of 0.26 eV. The first polarisation lies along c and the last perpendicular to the bc plane, 89° apart.", "Up to 10 eV, the mean ε₂, smoothed, has 6 peaks, of which the lowest in energy and the most prominent are 0.34 at 3.9 eV, 3.4 at 5.3 eV, 4.6 at 6.4 eV and 3.4 at 9.1 eV."]}, "run_times": {"this_property": ["HSE06 single point with band energies (40 atoms, 18 k-points, bands at 6 k-points): 48 s on 32 vCPUs (AMD EPYC).", "r²SCAN single point with independent-particle optics, 2 runs (40 atoms, 30 k-points): 26 s (1 k-point for the optics, 59 empty bands) and 12 min (128 empty bands) on 16 vCPUs (AMD EPYC).", "Together these used 3.6 vCPU-hours."]}}